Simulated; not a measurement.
{"formula": "TlInGa2I4", "space_group": "P2/m", "property": "refractive index and optical absorption", "method": {"name": "r²SCAN+rVV10 by independent particles, moved to HSE06's gap, without excitons, local fields, phonons or spin–orbit coupling", "program": "dft", "known_error": "In our tests on 54 crystals with direct gaps over 1.2 eV, it missed the refractive index measured below the gap by 3% on average, while Abbe numbers were about a quarter too high, and absorption near the edge was often only half the measured."}, "notes": ["If p, d or f levels of Tl and I form a band edge, spin–orbit coupling mixes them, which can brighten a weak or forbidden transition, though not one that parity forbids, and can shrink the spread between polarisations.", "The onsets share the error of HSE06's gap. In our tests on ten halides of Tl or Pb, HSE06 without spin–orbit coupling missed the measured gap by 0.3 eV on average, either way.", "In our tests on five halides of Tl or Pb, HSE06's gap with the coupling was 0.4 to 1.0 eV narrower than the measured one.", "The remaining notes are on the crystal's structure and ground state.", "Without spin–orbit coupling, the gap in r²SCAN+rVV10 of a halide of Tl or Pb is typically about 10% too narrow.", "With spin–orbit coupling a gap in r²SCAN+rVV10 is usually too narrow, so it needn't be nearer the real one than the gap without."], "caution": "Some of these results are doubtful; see the notes after them.", "values": {"refractive_index_at_long_wavelengths": 2.7, "electronic_permittivity": 7.29, "refractive_index_at_589_nm": 3.12, "refractive_index_at_589_nm_by_polarisation": {"along b": 3.11, "along a": 3.11, "perpendicular to the ab plane": 3.13}, "birefringence_at_long_wavelengths": 0.023, "birefringence_at_589_nm": 0.028, "abbe_number": null, "onset_of_direct_absorption_at_1_per_μm_eV": 1.92, "onset_above_band_gap_eV": 0.26, "onset_of_direct_absorption_at_10_per_μm_eV": 2.8, "direct_absorption_at_589_nm_per_μm": 1.6, "efficiency_of_an_ideal_solar_cell_0.5_μm_thick_by_direct_absorption_percent": 21.9}, "structure": {"cell": {"a": 8.159, "b": 4.712, "c": 8.308, "beta": 109.12}, "sites": [["Tl", "1a", 0, 0, 0], ["In", "1e", 0.5, 0.5, 0], ["Ga", "1f", 0, 0.5, 0.5], ["Ga", "1g", 0.5, 0, 0.5], ["I", "2m", 0.2454, 0, 0.7319], ["I", "2n", 0.2579, 0.5, 0.2694]], "relaxed_in": "r²SCAN+rVV10", "starting_structure": "a calculated one from the Alexandria database"}, "ground_state": {"method": "r²SCAN+rVV10", "program": "dft", "energy_above_hull_meV_per_atom": 111, "magnetic_order": "none"}, "notes_on_the_results": {"notes": ["Every transition is moved up by 0.33 eV, which makes the least direct gap 1.66 eV, as in HSE06. That is also its band gap, to within 0.02 eV.", "The transition across r²SCAN+rVV10's least direct gap, at Γ, is weak: its Kane energy 2|p|²/m is 0.51 eV, as a mean over polarisations. The first transition at that point whose mean Kane energy is 1 eV or more lies 1.16 eV higher.", "Some polarisation reaches 1 per μm at 1.88 eV, and at 1.98 eV all of them do, a spread of 0.10 eV. The first polarisation lies along b and the last nearly perpendicular to the ab plane, 90° apart.", "Up to 9 eV, the mean ε₂, smoothed by 0.1 eV, has peaks of 14 at 4.0 eV and 3.9 at 7.6 eV.", "Light of 589 nm lies above the direct gap, so the index there is the real part of a complex one, which we haven't tested and which can change fast with the wavelength. The mean index rises by 0.3437 from 656 to 486 nm, for an Abbe number of 6.2, which doesn't count, since the crystal absorbs at or near those wavelengths.", "Sunlight (AM1.5G) offers 23.9 mA/cm² above the band gap of 1.65 eV, of which a film 500 nm thick on a mirror, with no reflection at its front, absorbs 17.7. With only the radiative loss of a perfect absorber with that gap, a film's efficiency would be 21.9%.", "Spin–orbit coupling, which is left out, narrows the least direct gap by 0.13 eV, and may move the onsets by as much."]}, "run_times": {"this_property": ["HSE06 single point with band energies (8 atoms, 54 k-points, bands at 2 k-points): 19 s on 16 vCPUs (Intel Xeon).", "r²SCAN+rVV10 single point with independent-particle optics (8 atoms, 54 k-points, 112 bands, k·p interpolation between the k-points): 72 s on 4 vCPUs (Intel Xeon).", "r²SCAN+rVV10 single point with independent-particle optics (8 atoms, 54 k-points, 1 k-point for the optics, 15 empty bands): 34 s on 4 vCPUs (Intel Xeon).", "Together these used 12 vCPU-minutes."]}}